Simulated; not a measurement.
{"formula": "Nb5Mo4", "space_group": "I4/mmm", "property": "relaxed structure and formation energy", "method": {"name": "r²SCAN", "program": "dft", "known_error": "On alloys and other crystals with few anions or none in our tests, it missed measured formation enthalpies by 0.05 eV per atom and volumes by 1.5% on average. Its competing phases and elements may have used one too. Put on one zero, their energies agreed within 0.13 meV per atom in nine of ten, but about one magnetic run in fifty ended in another state."}, "notes": ["A learned potential took the relaxation's first steps, and DFT finished it. No distortion of lower symmetry was looked for, except any that an order of spins or orbitals brings, so the crystal may be unstable against one.", "The hull is built from a list of measured and predicted phases of these elements, in the same method. Most of those were relaxed by a learned potential and then loosely by DFT, which in a few left the potential's cell as it was.", "In our tests the cohesive energies of 22 transition metals missed by 0.4 eV per atom on average, and a compound carries its elements' errors in proportion.", "The states at the Fermi level are averaged over about 0.1 eV.", "A label such as Nb1 counts that element's sites, in the structure's order.", "The formation energy is relative to bcc Nb and bcc Mo."], "structure": {"cell": {"a": 9.703, "c": 3.214}, "sites": [["Nb", "2a", 0, 0, 0], ["Nb", "8i", 0.3267, 0, 0], ["Mo", "8h", 0.3316, 0.3316, 0]], "relaxed_in": "r²SCAN", "before_relaxation": {"source": "a calculated one from the Alexandria database", "space_group": "I4/mmm", "cell": {"a": 9.735, "c": 3.238}, "sites": [["Nb", "2a", 0, 0, 0], ["Nb", "8i", 0.3276, 0, 0], ["Mo", "8h", 0.3318, 0.3318, 0]]}}, "values": {"formation_energy_eV_per_atom": -0.11, "energy_above_hull_meV_per_atom": 14, "cohesive_energy_eV_per_atom": 6.19, "band_gap_eV": 0.0, "states_at_fermi_level_per_eV_per_atom": 0.62, "unenhanced_sommerfeld_coefficient_mJ_per_K2_per_mol_of_atoms": 1.46, "density_g_per_cm3": 9.31, "volume_Å3_per_atom": 16.81, "magnetic_order": "none", "dimensions_of_bonding": 3, "is_polar": false, "nearest_neighbours_Å": {"Mo–Mo": 2.76, "Nb–Mo": 2.76}, "neighbours": {"Nb1": "8 Mo at 2.81 Å and 6 Nb (4 at 3.17 and 2 at 3.21 Å)", "Nb2": "6 Mo (4 at 2.76 and 2 at 3.22 Å) and 8 Nb at 2.87 to 3.36 Å", "Mo": "6 Mo (2 at 2.76, 2 at 3.21 and 2 at 3.27 Å) and 8 Nb (4 at 2.76, 2 at 2.81 and 2 at 3.22 Å)"}, "lowest_mixture_of_other_formulas": [{"formula": "Nb3Mo2", "space_group": "I4/mmm", "share_of_atoms": 0.556, "formation_energy_eV_per_atom": -0.117, "structure_is_from": "Alexandria"}, {"formula": "NbMo", "space_group": "Pm-3m", "share_of_atoms": 0.444, "formation_energy_eV_per_atom": -0.13, "structure_is_from": "OQMD"}], "energy_above_that_mixture_meV_per_atom": 12}, "notes_on_the_results": {"notes": ["The crystal lies 14 meV per atom above another structure of this formula, one built by analogy with a form of Nb₂W₃Mo₄, in space group P-3m1. That structure has a formation energy of −0.125 eV per atom and 16.9 Å³ per atom, and is listed with 9 atoms in its primitive cell. On its own mesh of k-points, that structure's gap is zero in r²SCAN.", "The relaxed crystal is itself among the listed phases, one from Alexandria.", "No lower state came from starting with parallel spins."]}, "run_times": {"relaxation_and_ground_state": ["The learned potential PET-MAD, first guess at the structure, which DFT may not use (9 atoms): 18 s on 4 vCPUs (AMD EPYC).", "r²SCAN single point, 5 runs (9 atoms): from 10 s (375 k-points, light settings) to 18 s (375 k-points, spin-polarised, light settings) on 4 vCPUs (AMD EPYC), summing to 71 s.", "r²SCAN relaxation (9 atoms, 375 k-points, 6 steps): 9 s on 16 vCPUs (AMD EPYC).", "r²SCAN single point with band energies (9 atoms, 375 k-points, bands at 150 k-points): 8 s on 16 vCPUs (AMD EPYC).", "Together these used 10 vCPU-minutes."]}}